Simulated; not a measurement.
{"formula": "Ge5TeSe4", "space_group": "C2/m", "property": "band gap under pressure", "method": {"name": "r²SCAN, from cells of slightly less and more volume with the shape and atoms relaxed, at 0 K", "program": "dft", "known_error": "In our tests of r²SCAN on nine mostly stiff crystals without moments, the gap's dE/d ln V was on average 1.0 eV from the measured one and its dE/dP 7 meV per GPa, though a soft crystal's error per GPa can be many times that."}, "notes": ["The slopes leave out spin–orbit coupling, which can change them."], "caution": "The crystal's structure or ground state is in some doubt; see the notes after the results.", "values": {"gap_slope_with_pressure_meV_per_GPa": -53.1, "gap_slope_with_log_volume_eV": 2.73, "least_direct_gap_slope_with_log_volume_eV": 2.73, "hydrostatic_bulk_modulus_GPa": 51.3}, "structure": {"cell": {"a": 13.344, "b": 4.028, "c": 9.889, "beta": 119.41}, "sites": [["Ge", "2a", 0, 0, 0], ["Ge", "4i", 0.2057, 0, 0.8047], ["Ge", "4i", 0.4012, 0, 0.6166], ["Te", "2c", 0, 0, 0.5], ["Se", "4i", 0.2017, 0, 0.2914], ["Se", "4i", 0.406, 0, 0.1058]], "relaxed_in": "r²SCAN", "starting_structure": "a calculated one from the Alexandria database"}, "ground_state": {"method": "r²SCAN", "program": "dft", "energy_above_hull_meV_per_atom": 104, "band_gap_eV": 0.18, "band_gap_with_spin_orbit_eV": 0.12, "magnetic_order": "none"}, "notes_on_the_results": {"notes": ["With 1% less and more volume (steps of 0.01 in ln V), and the shape and atoms relaxed, the pressure changes by +0.54 and −0.49 GPa, which is a bulk modulus of 51.3 GPa. Each 1% of volume changes a by 0.31%, b by 0.29% and c by 0.38%, and the angles too.", "The r²SCAN gap changes by −28 meV when squeezed and by +27 meV when stretched, so dE/d ln V is 2.73 eV and dE/dP is −53.1 meV per GPa.", "The gap stays direct, so the least direct gap has nearly the same slope.", "The remaining notes are on the crystal's structure and ground state.", "In r²SCAN, a gap as narrow as this crystal's is often half the real one, or less."]}, "run_times": {"this_property": ["r²SCAN relaxation in a fixed cell, 9 runs (10 atoms, 189 k-points): from 10 s (1 step) to 24 s (5 steps) on 16 vCPUs (AMD EPYC), summing to 2.6 min.", "r²SCAN single point with band energies, 3 runs (10 atoms, 108 k-points, bands at 180 k-points): 10 to 12 s each on 16 vCPUs (AMD EPYC), summing to 33 s.", "Together these used 50 vCPU-minutes."]}}